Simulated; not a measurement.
{"formula": "Ti5Rh6Zn", "space_group": "Immm", "property": "electric field gradients and quadrupole couplings", "method": {"name": "r²SCAN", "program": "dft", "known_error": "In our tests on 74 crystals, 83 quadrupole couplings of various elements lay typically 10% from the measured ones, and within 25% four times in five, though small ones can be far off."}, "notes": ["The gradients are for atoms at rest. Vzz is the tensor's principal value of largest size. A coupling is the size of eQVzz/h, for the isotope's tabulated quadrupole moment Q (Stone, IAEA, INDC(NDS)-0833, 2021). A site's number counts its element's sites in the structure's order."], "caution": "Some of these results are doubtful; see the notes after them.", "structure": {"cell": {"a": 4.183, "b": 6.615, "c": 12.545}, "sites": [["Ti", "2a", 0, 0, 0], ["Ti", "4i", 0, 0, 0.3401], ["Ti", "4j", 0.5, 0, 0.168], ["Rh", "4h", 0, 0.2538, 0.5], ["Rh", "8l", 0, 0.2489, 0.1681], ["Zn", "2d", 0.5, 0, 0.5]], "relaxed_in": "r²SCAN", "starting_structure": "a calculated one from the Alexandria database"}, "values": {"sites": {"Ti1": {"Vzz_1e21_V_per_m2": -1.97, "asymmetry": 0.96, "isotope": "49Ti", "quadrupole_coupling_size_MHz": 11.8, "highest_NQR_line_MHz": 2.27}, "Ti2": {"Vzz_1e21_V_per_m2": -1.32, "asymmetry": 0.77, "isotope": "49Ti", "quadrupole_coupling_size_MHz": 7.89, "highest_NQR_line_MHz": 1.58}, "Ti3": {"Vzz_1e21_V_per_m2": -0.62, "asymmetry": 0.01, "isotope": "49Ti", "quadrupole_coupling_size_MHz": 3.71, "highest_NQR_line_MHz": 0.795}, "Rh1": {"Vzz_1e21_V_per_m2": -2.47, "asymmetry": 0.58}, "Rh2": {"Vzz_1e21_V_per_m2": 3.76, "asymmetry": 0.39}, "Zn": {"Vzz_1e21_V_per_m2": 0.17, "asymmetry": 0.27, "Vzz_axis": "along c", "isotope": "67Zn", "quadrupole_coupling_size_MHz": 0.496, "highest_NQR_line_MHz": 0.147}}}, "ground_state": {"method": "r²SCAN", "program": "dft", "energy_above_hull_meV_per_atom": 30, "magnetic_order": "none"}, "notes_on_the_results": {"notes": ["At Zn, a coarser mesh of k-points changes the gradient by 7%.", "At Ti1, Ti2, Ti3, Rh1 and Rh2, a coarser mesh of k-points may change the gradient by up to a quarter, or by 0.04 × 10²¹ V/m² where it is small.", "Where the asymmetry is near 1, Vzz's sign and axis say little."]}, "run_times": {"this_property": ["r²SCAN single point with electric field gradients (12 atoms, 1,080 k-points): 20 s on 16 vCPUs (AMD EPYC).", "r²SCAN single point with electric field gradients (12 atoms, 480 k-points): 36 s on 4 vCPUs (AMD EPYC).", "Together these used 7.7 vCPU-minutes."]}}